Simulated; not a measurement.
{"kind": "the pinning of a ferroelectric domain wall by a point defect", "material": "HfO₂", "phase": "the polar orthorhombic phase (Pca2₁), with its long axis a, its polar and spacer layers of oxygen stacked along b, and its polar axis c. Its non-polar parent is taken as the cubic fluorite", "condition": "on its own relaxed lattice", "wall": "180° wall on (010), with the tetragonal pattern kept and the polar layers in register", "domains": "B is A under the operation (−a,b,−c) about a cation's site of the cubic fluorite. The tetragonal pattern is the oxygen columns' alternating shift along a.", "route": "As the wall moves, each oxygen stays within its own tetrahedron of cations.", "defect": "a vacancy of O, neutral", "site": "at (0.25, 0.75, 0.25) of the non-polar parent's cell. The oxygen's site has 3 cation neighbours in A and 3 in B", "method": "Plane-wave PAW DFT at 0 K, with no applied field and no zero-point energy, in our DFT code, whose builds are named with the runs below. The main method is r²SCAN+rVV10, on whose forces the structures were relaxed. The periodic cell has 216 sites and two walls, and is 45 Å long. Its vectors are held at the clean cell's, midway through a step. The defect repeats every 7.3 Å along the wall, one to 53 Å², and every energy is for that area. One wall was put at 4 places, 5.0 Å apart. At each, the defect began on its own site, wherever the switching had carried that, and its diffusion wasn't searched. Deep in a domain the defect lies 12.6 Å or more from either wall. Each time DFT relaxed it, the learned potential PET-MAD then relaxed 11 shaken copies, and DFT tried the lowest other forms that it found, and those from the wall's other places, if any. PET-MAD also relaxed up to 22 starts each time with one nearby oxygen moved by about 1 Å. DFT tried up to three low forms from those, and any like forms from the other places, short of a hop, which lowered none of the structures. Switching carries the defect along, and a wall that leaves it behind wasn't calculated. A wall's stated distance leaves out any slide or lean of under a fifth of a step. At its lowest place, the host's moves and any empty site count from a clean cell whose wall lies only about there, which can shift them by 0.1 Å or more. A climbing elastic band joins each place to the next. It began on the clean wall's path, and on another too where PET-MAD found a lower one from other orders of the moving rows. The values in r²SCAN, PBEsol, LDA and HSE06 are single points on the main method's structures, stretched to each one's own lattice, which tend to agree better than separate relaxations would. At this wall the LDA can favour the form halfway through a step, where it usually has no point. So its barriers, which count from a band's ends, can lie far under its highest climbs, as they did by 21 to 69% in three alloys that are rich in Zr. Our DFT code's energies are on a shifted 2×2×1 k-mesh, at a cutoff of 540 eV (510 in HSE06). Its search for lower electronic states was on for each of those points. They began as closed shells, and all of the main method's were also tested with spin.", "numerical_checks": "For 55 cases in AlN, GaN and ZnO, a cell of 1.5 or 2 times the area, with longer columns, changed 54 bindings by 0.012 eV on average (7% of their mean size, and 0.15 eV at most, though some under 0.04 eV rose by half or more), and one by 0.22 eV, or 46% (GaN's N vacancy with a charge of +3, which took another form in the wider cell). But the barrier through the defect, less the clean wall's, fell in 46 of the 47 that have one, on average by about 100% of its mean size, and in nine enough to change its sign. For three defects in PbTiO₃, at 2.25 times the area, those two changes were 27% and 87%. For six at HfO₂'s Pbca wall, at twice the area, they were 7% and 104%, and for a charged vacancy the second changed sign. At another of HfO₂'s (010) walls three bindings fell by 8 to 38%, most for a charged vacancy that had held the wall partway through a step. So barriers, and such bindings, hold only for the cell that is named. Other walls of fluorites, and the niobates, hadn't been compared so. In 16 cases VASP's bindings on the same structures differed by 4% on average. Three times as many shaken copies changed none of 15 defects in AlN, HfO₂ and PbTiO₃ by over 1 meV, but shakes can miss a lower form altogether. Only fluorites can have had such starts, and the method says if they did. ", "series": ["The 180° wall on (010), with the tetragonal pattern kept and the polar layers in register, moving so that each oxygen stays within its own tetrahedron of cations, in HfO₂, on its own relaxed lattice, with a defect at (0.25, 0.75, 0.25) of the non-polar parent's cell, in a supercell of 216 sites, changing the defect", "The 180° wall on (010), with the tetragonal pattern kept and the polar layers in register, moving so that each oxygen stays within its own tetrahedron of cations, in HfO₂, with a vacancy of O, neutral, at (0.25, 0.75, 0.25) of the non-polar parent's cell, changing the biaxial strain", "The 180° wall on (010), with the tetragonal pattern kept and the polar layers in register, moving so that each oxygen stays within its own tetrahedron of cations, with a vacancy of O, neutral, at (0.25, 0.75, 0.25) of the non-polar parent's cell, in a supercell of 216 sites, changing the crystal"], "lab_check": "No measured wall energy, barrier or binding energy was found for HfO₂ or ZrO₂, so these values are unchecked. Of the first twelve 180° walls calculated in Hf₀.₅Zr₀.₅O₂, the main method's lowest is the one that is locally Pbca, which is the one that has been imaged (PMC8814215). That is a weak test, since earlier calculations agree. A preprint's line scans find more La at two of HfO₂'s walls than in the domains (arXiv:2603.15041), and our mark, set beforehand, was that La paired with a vacancy binds by over 0.05 eV at more than half of the walls. It does so at four of the six that were calculated, one of them by only 0.07 eV, and the other two give no binding, since the vacancy hops. That too is weak, as it tests only a sign, and our rule for telling a hop was settled after those runs.", "frame": "The wall lies in the xy plane, with the domain A above it and B below, and a step moves it upwards, so that B grows. From the non-polar parent, A's cations are shifted against its anions towards +x, and B's towards −x, and at a 90° wall both towards +z as well. A row is a line of atoms along x.", "meanings": "The binding energy is how far the lowest of the wall's places lies below the defect deep in the domain that it prefers. It's about zero or negative for a defect that repels the wall. It's counted from the named site, and another may be far lower even in a domain. The highest climb is the largest rise from any place to a later one as the wall passes, where steps beyond those calculated are taken to have the clean barrier.", "binding_energy_eV": {"r²SCAN+rVV10": 0.07, "r²SCAN": 0.07, "PBEsol": 0.062, "LDA": 0.056, "HSE06": 0.074}, "energy_deep_in_B_less_that_deep_in_A_eV": {"r²SCAN+rVV10": -0.001, "r²SCAN": 0.0, "PBEsol": -0.001, "LDA": -0.001, "HSE06": 0.0}, "clean_wall's_barrier_eV": {"r²SCAN+rVV10": 0.264, "r²SCAN": 0.282, "PBEsol": 0.234, "LDA": 0.191, "HSE06": 0.254}, "barrier_of_the_step_through_the_defect_upwards_and_downwards_eV": {"r²SCAN+rVV10": [0.116, 0.116], "r²SCAN": [0.131, 0.131], "PBEsol": [0.128, 0.128], "LDA": [0.1, 0.1], "HSE06": [0.123, 0.123]}, "highest_climb_to_pass_the_defect_upwards_and_downwards_eV": {"r²SCAN+rVV10": [0.334, 0.334], "r²SCAN": [0.352, 0.352], "PBEsol": [0.296, 0.297], "LDA": [0.247, 0.247], "HSE06": [0.329, 0.328]}, "agreement": "The methods agree on the sign of the defect's binding energy to the wall, and span 24% of the largest value. The methods agree on the sign of the barrier of the step through the defect, as the mean of its two directions, less the clean wall's, and span 40% of the largest value. The methods agree on the sign of the highest climb to pass the defect, in the harder direction, less the clean wall's barrier, and span 25% of the largest value.", "as_the_wall_passes": {"states": ["defect deep in A", "wall 7.6 Å below the defect", "top of band 1", "wall 2.5 Å below the defect", "top of band 2", "wall 2.5 Å above the defect", "top of band 3", "wall 7.5 Å above the defect", "defect deep in B"], "energies_eV": {"r²SCAN+rVV10": [0.0, -0.004, 0.229, -0.071, 0.046, -0.071, 0.229, -0.005, -0.001], "r²SCAN": [0.0, -0.004, 0.244, -0.07, 0.061, -0.07, 0.244, -0.004, 0.0], "PBEsol": [0.0, -0.003, 0.205, -0.063, 0.065, -0.063, 0.205, -0.004, -0.001], "LDA": [0.0, -0.003, 0.172, -0.056, 0.044, -0.056, 0.172, -0.004, -0.001], "HSE06": [0.0, -0.005, 0.216, -0.074, 0.049, -0.074, 0.216, -0.005, 0.0]}}, "in_r²SCAN+rVV10": {"clean_wall_energy_mJ_per_m2": 420, "single_domain": {"lattice_Å": {"a": 5.231, "b": 5.018, "c": 5.043}, "change_of_polarisation_as_the_wall_passes_by_Berry_phases_µC_per_cm2": 108.0}, "deep_in_A": {"a vacancy of O": {"distances_of_the_nearest_counter_ions_from_the_empty_site_Å": [2.0, 2.12, 2.15, 3.24]}, "furthest_move_of_a_host_atom": "O, by 0.07 Å"}, "deep_in_B": {"a vacancy of O": {"distances_of_the_nearest_counter_ions_from_the_empty_site_Å": [2.0, 2.12, 2.14, 3.23]}, "furthest_move_of_a_host_atom": "O, by 0.07 Å"}, "at_the_lowest_of_the_wall's_places": {"a vacancy of O": {"distances_of_the_nearest_counter_ions_from_the_empty_site_Å": [1.96, 2.08, 2.16, 3.0]}, "furthest_move_of_a_host_atom": "O, by 0.11 Å"}}, "from_the_last_filled_level_to_the_first_empty_one_on_the_k-mesh_deep_in_A_deep_in_B_and_at_the_lowest_place_eV": {"r²SCAN+rVV10": [1.84, 1.84, 1.93], "HSE06": [2.45, 2.44, 2.55], "with_the_walls_and_no_defect": {"r²SCAN+rVV10": 4.94, "HSE06": 6.09}}, "structure_in_r²SCAN+rVV10": {"about": "The atoms within 3.9 Å of the defect at the lowest of the wall's places, in Å from it.", "atoms": ["Hf 0.852 0.804 1.574", "Hf -1.710 0.593 -1.023", "Hf 0.792 -1.714 -1.048", "O -0.458 -0.660 -2.353", "O 0.029 2.560 0.538", "O 0.058 -2.570 0.583", "O 2.453 -1.075 0.046", "O -2.551 -1.089 0.005", "O -0.454 1.941 -2.050", "O -0.452 -0.709 2.818", "O -2.477 1.484 0.588", "Hf -1.640 -1.930 1.599", "O 2.561 1.489 0.580", "O 2.073 -0.458 -2.419", "O -0.456 1.810 2.811", "Hf 3.291 0.603 -1.053", "O 2.057 -0.389 2.827", "Hf 0.811 0.920 -3.394", "O 2.067 2.178 -2.045", "Hf 0.785 3.518 -1.064", "O -2.971 -0.451 -2.409", "O -0.461 -3.294 -2.036"]}, "run_times": ["r²SCAN+rVV10 relaxation of the unit cell in our DFT code, with starts or steps proposed by the learned potential PET-MAD, and its Berry phases (12 atoms): 73 s on 8 vCPUs (AMD EPYC).", "r²SCAN+rVV10 relaxations and elastic bands of a clean wall in our DFT code, with starts or steps proposed by the learned potential PET-MAD (108 atoms): 2,751 s on 8 vCPUs (AMD EPYC).", "r²SCAN+rVV10 single points in our DFT code, with a search for lower electronic states (108 atoms): 905 s on 8 vCPUs (AMD EPYC).", "r²SCAN+rVV10 relaxations and elastic bands of the clean wall in the defect's cell, in our DFT code, with starts or steps proposed by the learned potential PET-MAD (216 atoms): 2,625 s on 32 vCPUs (AMD EPYC).", "r²SCAN+rVV10 relaxations of the defect with the wall at one place, in our DFT code, with starts or steps proposed by the learned potential PET-MAD, 6 runs (215 atoms): 276 to 957 s each on 16 vCPUs (AMD EPYC).", "r²SCAN+rVV10 relaxations in our DFT code, where the defect's forms at the wall's places differed, from each other's: 5 s on 16 vCPUs (AMD EPYC).", "a search by the learned potential PET-MAD for forms of the defect with one anion moved far, and r²SCAN+rVV10 relaxations in our DFT code of any low ones, 6 runs (215 atoms): 283 to 1,425 s each on 16 vCPUs (AMD EPYC, Intel Xeon).", "r²SCAN+rVV10 elastic bands of one step of the wall, in our DFT code, with starts or steps proposed by the learned potential PET-MAD, 3 runs (215 atoms): 1,654 to 2,019 s each on 16 vCPUs (AMD EPYC).", "r²SCAN+rVV10 single points in our DFT code, with a search for lower electronic states, 2 runs (215 to 216 atoms): 1,195 to 9,311 s each on 16 vCPUs (AMD EPYC).", "r²SCAN relaxation of the unit cell in our DFT code, with starts or steps proposed by the learned potential PET-MAD, and its Berry phases (12 atoms): 61 s on 8 vCPUs (AMD EPYC).", "r²SCAN single points in our DFT code, with a search for lower electronic states, 2 runs (215 to 216 atoms): 1,281 to 2,695 s each on 16 vCPUs (AMD EPYC).", "PBEsol relaxation of the unit cell in our DFT code, with starts or steps proposed by the learned potential PET-MAD, and its Berry phases (12 atoms): 63 s on 8 vCPUs (AMD EPYC).", "PBEsol single points in our DFT code, with a search for lower electronic states, 2 runs (215 to 216 atoms): 302 to 576 s each on 16 vCPUs (AMD EPYC).", "LDA relaxation of the unit cell in our DFT code, with starts or steps proposed by the learned potential PET-MAD, and its Berry phases (12 atoms): 55 s on 8 vCPUs (AMD EPYC).", "LDA single points in our DFT code, with a search for lower electronic states, 2 runs (215 to 216 atoms): 310 to 537 s each on 16 vCPUs (AMD EPYC).", "HSE06 relaxation of the unit cell in our DFT code, with starts or steps proposed by the learned potential PET-MAD (12 atoms): 63 s on 8 vCPUs (AMD EPYC).", "HSE06 single points in our DFT code, with a search for lower electronic states, 2 runs (215 to 216 atoms): 168 to 310 s each on one H200."]}